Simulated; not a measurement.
{"formula": "NaCu(SO4)2", "space_group": "C2/m", "property": "refractive index and optical absorption", "method": {"name": "r²SCAN by independent particles, moved to HSE06's gap, without excitons, local fields, phonons or spin–orbit coupling", "program": "dft", "known_error": "We have no test on magnets, and in our tests on 54 other crystals with direct gaps over 1.2 eV, it missed the refractive index measured below the gap by 3% on average."}, "notes": ["The onsets share the error of HSE06's gap. In our tests on nine magnetic oxides of copper, HSE06's gap was always wider than the measured one, by 1.4 eV on average.", "The remaining notes are on the crystal's structure and ground state.", "r²SCAN can choose the wrong magnetic order, or give one to a crystal that really has none."], "caution": "Some of these results are doubtful; see the notes after them.", "values": {"refractive_index_at_long_wavelengths": 2.14, "electronic_permittivity": 4.6, "refractive_index_at_589_nm": 3.21, "refractive_index_at_589_nm_by_polarisation": {"at 29° from c": 2.73, "at 31° from b": 3.31, "at 41° from a": 3.58}, "birefringence_at_long_wavelengths": 0.272, "birefringence_at_589_nm": 0.857, "abbe_number": null, "onset_of_direct_absorption_at_1_per_μm_eV": 1.85, "onset_above_band_gap_eV": 0.11, "onset_of_direct_absorption_at_10_per_μm_eV": 1.96, "direct_absorption_at_589_nm_per_μm": 19, "efficiency_of_an_ideal_solar_cell_0.5_μm_thick_by_direct_absorption_percent": 24.7}, "structure": {"cell": {"a": 7.851, "b": 5.158, "c": 7.026, "beta": 92.77}, "sites": [["Na", "2a", 0, 0, 0], ["Cu", "2c", 0, 0, 0.5], ["S", "4i", 0.3647, 0, 0.7164], ["O", "4i", 0.246, 0, 0.5469], ["O", "4i", 0.2857, 0, 0.8977], ["O", "8j", 0.0238, 0.2644, 0.294]], "relaxed_in": "r²SCAN", "starting_structure": "a calculated one, made by putting other elements into a structure from the Materials Project or the Crystallography Open Database and relaxing it with the learned potential PET-OMat"}, "ground_state": {"method": "r²SCAN", "program": "dft", "energy_above_hull_meV_per_atom": 27, "magnetic_order": "antiferromagnetic"}, "notes_on_the_results": {"notes": ["Every transition is moved up by 1.03 eV, which makes the least direct gap 1.78 eV, as in HSE06. The band gap in HSE06 is 1.74 eV, and without phonons nothing is absorbed between the two.", "The transition across r²SCAN's least direct gap is forbidden or nearly so: its Kane energy 2|p|²/m is under 0.01 eV. No transition at that point up to 3.0 eV higher has a mean Kane energy of 1 eV.", "Some polarisation reaches 1 per μm at 1.81 eV, and at 1.96 eV all of them do, a spread of 0.15 eV. The first polarisation lies at 34° from c and the last at 30° from a, 88° apart.", "Up to 9 eV, the mean ε₂, smoothed by 0.1 eV, has peaks of 7.6 at 2.5 eV and 2.1 at 4.0 eV.", "Light of 589 nm lies above the direct gap, so the index there is the real part of a complex one, which we haven't tested and which can change fast with the wavelength. The mean index doesn't rise from 656 nm to 486, where it is 3.14 and 2.30, so it has no Abbe number.", "Sunlight (AM1.5G) offers 21.4 mA/cm² above the band gap of 1.74 eV, of which a film 500 nm thick on a mirror, with no reflection at its front, absorbs 18.7. With only the radiative loss of a perfect absorber with that gap, a film's efficiency would be 24.7%. That is as uncertain as the absorption near the edge.", "The shift exceeds the gap that it corrects, so the strength of the absorption near the edge is uncertain. Where that absorption is strong, the index is uncertain too, even at long wavelengths. In a magnet one shift for all transitions is crude, and those within an ion's own shell, which colour many such crystals, are missing. Its magnetic order, with its orbitals, has less symmetry than the given structure, and so adds to any difference between polarisations. Domains, or warmth, would average that part out. Local fields, which are strong in a molecule or a molecular ion, would lower the index most along its bonds, and can halve the birefringence.", "The remaining notes are on the crystal's structure and ground state.", "Without a U, the gap in r²SCAN of a compound with moments on an open d shell can be several times too narrow."]}, "run_times": {"this_property": ["HSE06 single point (24 atoms, 32 k-points, spin-polarised): 57 s on 16 vCPUs (Intel Xeon).", "r²SCAN single point with independent-particle optics (24 atoms, 160 k-points, 153 bands, k·p interpolation between the k-points, spin-polarised): 1.8 min on 16 vCPUs (Intel Xeon).", "r²SCAN single point with independent-particle optics (24 atoms, 160 k-points, 1 k-point for the optics, 31 empty bands, spin-polarised): 85 s on 16 vCPUs (Intel Xeon).", "Together these used 67 vCPU-minutes."]}}